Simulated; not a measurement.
{"property": "core-level binding energies and their shifts (XPS)", "surface": "TiN(111), with a full layer of NH in the places of the next N", "species": "H2O2 (hydrogen peroxide), after a reaction on the surface. It is split into O (bonded to the surface's Ti) and H2O (with no bond to the surface). Within the adsorbate 1 O–O and 1 O–H bonds opened and 1 O–H bond formed. Within the slab 3 Ti–N bonds opened.", "structure_from": "r²SCAN+rVV10 in our DFT code relaxed it, after a search with a learned potential. That search was for the whole adsorbate and met this product on the way, so other products may lie lower, and the barrier to it wasn't calculated. In that functional it lies at -4.15 eV from the clean slab and the free adsorbate.", "series": ["Core levels of the products of the adsorption of oxidants on TiN(111), with a full layer of NH in the places of the next N, changing the oxidant", "Core levels of the products of the adsorption of H2O2 on NHx-ended nitrides, changing the nitride", "Core levels of the products of the adsorption of H2O2 on TiN(111), changing how the surface is ended"], "slab": "The slab was cut from the bulk crystal, with 7 atomic layers, of which 4 are Ti. The lowest 3 are held at the bulk's places. A held layer of O covers its back. Here its cell has 48 Ti, 48 N, 14 H and 14 O in all, on 0.93 nm², which makes 1.08 of the added species per nm². The full, ordered layer is an idealised ending.", "definition": "A binding energy is the energy that takes one electron out of that atom's core shell, with the other electrons relaxed and the nuclei held, as in the main line of an X-ray photoelectron spectrum (XPS). It counts from the Fermi level. For a shift from a gas, the clean face's work function is added. A shift is this line less the other, so that a positive one is a higher binding energy. Its initial-state part is the change in the depth of the shell's Kohn–Sham level without a hole, and its final-state part is the rest, which is negative where the hole is better screened. Satellites, multiplets and vibrations are left out.", "method": "Plane-wave PAW DFT in VASP 6.6.1, in r²SCAN, RPBE and PBEsol, all on that one structure, with a cutoff of 450 eV, real-space projectors, Gaussian smearing of 0.15 eV, a shifted 3×3 mesh, and the Coulomb kernel cut off across the vacuum. The PAW files are Ti_sv, N_GW, H and O. Each energy is the difference of two self-consistent total energies, with and without the hole (ΔSCF). The hole is spherical and has no spin, and the rest of the core is frozen. The runs have no spin. The electron goes to the Fermi level. Our own classical correction, for a charge and its mirror image with the calculated dipole, takes out the repulsion of the hole's periodic images. Charges are Bader's, from critic2, and count the hole's own. They're only a rough guide to a shift, since a hole makes its atom's basin swell, and the border between two atoms of one element moves easily. So a species' gain of Bader electrons overstates what the hole draws from the slab, most of all where its atom is bonded to the surface. A bond here is a distance within about 0.4 Å of the sum of two covalent radii.", "scale": "The calculation gives only differences, so each functional is made to match one measured line of each element, which no shift depends on: O 1s at 539.9 eV in H2O gas (as given by Ozaki et al., 2016); Ti 2p3/2 at 453.8 eV from the Fermi level in titanium (as given by the X-Ray Data Booklet); N 1s at 405.52 eV in NH3 gas (as given by Jana and Herbert, 2023).", "known_errors": "Our lab check was on faces of metals, clean and with atoms or small molecules. r²SCAN missed 19 measured shifts of the substrate's own top atoms by 0.07 eV on average, or 20% of their mean size (RPBE by 0.06 eV and PBEsol by 0.06 eV), and by 0.1 at most, and had the right sign in 15 of the 15 of 0.2 eV or more. It missed 34 binding energies by 0.20 eV on average, or 0.05% (RPBE by 0.26 eV and PBEsol by 0.27 eV), and by 0.7 at most. In a change of those from one species or surface to another it missed by 0.29 eV, or 23% of the changes' mean size. That met our own marks. It had no case like this one, with such a species on this sort of substrate, so these values' errors may be larger. The scale of Ti is set in a metallic crystal, and carries over to other materials less well. On such scales r²SCAN's binding energies of gases were off from measurements by -0.1 to +0.1 eV for Sn, -1.2 to -0.3 eV for Ti, -1.1 to -0.3 eV for Cr, +0.3 to +0.4 eV for Fe and +0.2 to +0.9 eV for Co (at most 0.3%), and no other element was tested. A distance between such a line and another element's has that error too, and shifts between like compounds should be surer. On the molecules by which we chose the PAW files, r²SCAN's shifts differed on average from those of all-electron PySCF, whose whole core relaxes, by 0.03 eV for O (2%; 8 molecules; 0.05 eV in the final-state part alone), 0.09 eV for Ti (3%; 3 molecules; 0.10 eV in the final-state part alone) and 0.04 eV for N (1%; 8 molecules; 0.02 eV in the final-state part alone). In tests on Al, Cu or Ru, a line moved by 0.02 eV on average and 0.07 at most with the holes twice as far apart, at the same coverage (6 holes, in PBEsol); by 0.01 eV on average and 0.02 at most with a finer k-mesh (6 holes, in PBEsol); by 0.04 eV on average and 0.14 at most with a cutoff of 600 eV and exact projectors (6 holes, in r²SCAN). At the top of a tall species the holes' distance moved one by 0.11 eV. No thicker slab of a metal was tested. No shift of a surface species from a free molecule was checked against measurements, and such a one also has the error of the face's vacuum level. The lines are for this coverage, and include the field of the species in the other cells. In three PBEsol tests outside metals, a quarter of the coverage moved a line by 0.14 to 0.37 eV, or 14 to 27% of the species' change to the vacuum level. A line also depends on its structure: bonds 0.02 Å shorter moved one molecule's Hf 4f by 0.22 eV.", "substrate": {"about": "Its own lines are of a hole in a supercell of 128 atoms of the bulk crystal, at the slab's calculated lattice. The scales' crystals have lattices of their own, so even a pure metal's line can differ a little from the one that sets its scale.", "binding_energy_eV": {"Ti 2p3/2": {"r²SCAN": 454.73, "RPBE": 454.75, "PBEsol": 454.76}, "N 1s": {"r²SCAN": 397.22, "RPBE": 397.22, "PBEsol": 397.43}}, "clean_face's_work_function_eV": {"r²SCAN": 2.43, "RPBE": 2.39, "PBEsol": 2.54}, "work_function_with_the_species_in_r²SCAN_eV": 3.56}, "lines": [{"line": "O 1s", "atom": "O1", "which_is": "O, bonded to Ti of the surface", "atoms_like_it_with_itself": 1, "bond_lengths_ang": {"surface Ti": [1.67]}, "hydrogen_bonds": ["accepted from O, 1.72 Å from the H"], "height_over_the_clean_face's_outermost_heavy_atom_ang": 2.4, "binding_energy_eV": {"r²SCAN": 529.37, "RPBE": 529.32, "PBEsol": 529.48}, "shifts": [{"from": "free H2O2's O bonded to H and O", "eV": {"r²SCAN": -9.07, "RPBE": -9.13, "PBEsol": -8.95}, "initial-state_part_in_r²SCAN_eV": -4.67, "final-state_part_in_r²SCAN_eV": -4.4}], "in_r²SCAN": {"bader_charge_without_and_with_the_hole_e": [-1.05, -0.68], "species'_gain_of_bader_electrons_with_the_hole": 0.6, "correction_for_the_hole's_images_already_included_eV": -0.07}}, {"line": "O 1s", "atom": "O2", "which_is": "O in H2O (which has no bond to the surface), bonded to 2 H", "atoms_like_it_with_itself": 1, "bond_lengths_ang": {"H": [0.96, 0.99]}, "hydrogen_bonds": ["accepted from N, 2.23 Å from the H", "donated to O, 1.72 Å from the H"], "height_over_the_clean_face's_outermost_heavy_atom_ang": 2.7, "doubt": "The hole draws much of an electron from the slab, although its species has no bond to the surface. That state may be weak in a spectrum, whose main line would then lie higher.", "binding_energy_eV": {"r²SCAN": 533.19, "RPBE": 532.97, "PBEsol": 533.03}, "shifts": [{"from": "free H2O2's O bonded to H and O", "eV": {"r²SCAN": -5.25, "RPBE": -5.49, "PBEsol": -5.4}, "initial-state_part_in_r²SCAN_eV": -3.29, "final-state_part_in_r²SCAN_eV": -1.96}], "in_r²SCAN": {"bader_charge_without_and_with_the_hole_e": [-1.32, -0.97], "species'_gain_of_bader_electrons_with_the_hole": 0.57, "correction_for_the_hole's_images_already_included_eV": -0.03}}, {"line": "Ti 2p3/2", "atom": "Ti3", "which_is": "surface Ti bonded to 3 N, and to O of the species", "atoms_like_it_with_itself": 1, "bond_lengths_ang": {"N": [1.97, 1.98, 1.98], "species O": [1.67]}, "height_over_the_clean_face's_outermost_heavy_atom_ang": 0.7, "binding_energy_eV": {"r²SCAN": 455.38, "RPBE": 455.23, "PBEsol": 455.16}, "shifts": [{"from": "the substrate's own line", "eV": {"r²SCAN": 0.65, "RPBE": 0.48, "PBEsol": 0.4}, "initial-state_part_in_r²SCAN_eV": -0.88, "final-state_part_in_r²SCAN_eV": 1.53}], "in_r²SCAN": {"bader_charge_without_and_with_the_hole_e": [2.06, 1.79], "correction_for_the_hole's_images_already_included_eV": -0.01}}], "agreement_of_the_functionals": {"shifts_whose_sign_they_agree_on": 3, "shifts_whose_sign_they_disagree_on": 0, "their_mean_span": "0.23 eV, or 5% of the shifts' mean size"}, "clean_face's_top_atoms'_binding_energies_in_r²SCAN_eV": ["Ti bonded to 6 N, 1.1 Å deep: 454.92", "Ti bonded to 6 N, 3.5 Å deep: 454.71"], "structure": {"about": "In Å, with z along the outward normal. The atoms with lines are numbered, and the rest of the species and the slab's nearest atoms follow.", "cell_ang": [[10.347, 0.0, 0.0], [-5.174, 8.961, 0.0], [0.0, 0.0, 24.0]], "atoms": ["O1 0.00 0.00 0.00", "O2 2.20 -1.53 0.36", "Ti3 -0.10 0.07 -1.66", "H 1.38 -0.97 0.35", "H 2.36 -1.72 1.29", "N 1.78 0.07 -2.25", "N -1.05 -1.56 -2.24", "N -1.06 1.71 -2.22", "H 1.69 -2.80 -1.39", "H 2.35 0.01 -1.41", "H -1.32 -2.06 -1.39", "H -1.34 2.22 -1.38", "H 4.05 -1.49 -1.41", "N 1.62 -2.92 -2.41", "H 1.60 3.03 -1.39", "N 4.20 -1.43 -2.41", "Ti 2.43 1.56 -3.49", "Ti 2.43 -1.40 -3.51", "Ti -0.09 -2.87 -3.48", "Ti -0.10 3.03 -3.48", "Ti -2.66 -1.38 -3.49", "Ti -2.66 1.54 -3.48", "H -3.56 0.06 -1.39", "N 0.76 1.60 -4.71", "N 0.77 -1.45 -4.72", "N -1.87 0.07 -4.71", "N 1.62 3.07 -2.40", "N -3.57 0.07 -2.40"]}, "run_times": ["the ground state of a slab in VASP, in PBEsol and then RPBE and then r²SCAN (124 atoms): 3,901 s on 16 vCPUs (AMD EPYC).", "a core hole of a slab in VASP, in PBEsol and then RPBE and then r²SCAN, 3 runs (124 atoms): 2,912 to 4,555 s each on 16 vCPUs (AMD EPYC, Intel Xeon)."]}